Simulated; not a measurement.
{"formula": "LaW4O12", "space_group": "Im-3m", "property": "optical response and colour of a metal", "method": {"name": "r²SCAN+U (U = 3 eV on W)", "program": "dft", "known_error": "In our tests on 21 metals, its reflectance near 633 nm missed the measured one by 4 percentage points in the median, but by 19 to 28 in copper, TiN and AuAl₂, and in an earlier test by 38 in VN."}, "notes": ["The spectrum is that of independent particles, without local fields or spin–orbit coupling. The free electrons' damping isn't calculated, but taken as 0.1 eV. The transitions between bands are smeared by 0.1 eV, and their lifetimes, which would smooth peaks and dips, are left out.", "A reflectance is a flat surface's at normal incidence, and the colour is that of its mirror reflection in daylight. They and ε are means over polarisations. The film is free-standing and has that mean ε, and the sunlight is AM1.5G. The sphere is far smaller than the wavelength, and a value for a range is a mean over photon energy. The dip is the lowest clear local minimum from 390 to 750 nm, and its place is only rough.", "These are the figures of the magnetic order that is given, and can change much with that order. The plasma energy and colour can be far off if the moments are false. r²SCAN+U misplaces the f levels of La, so the transitions from or to them are unreliable.", "The lowest plasmon is taken as the first energy at which ε₁ rises through zero with an ε₂ under 2, or under 5 if that zero is sharp. The strongest peak of energy loss can lie far higher.", "The remaining notes are on the crystal's structure and ground state.", "r²SCAN+U can choose the wrong magnetic order, or give one to a crystal that really has none."], "caution": "The crystal's structure or ground state is in some doubt; see the notes after the results.", "structure": {"cell": {"a": 7.715}, "sites": [["La", "2a", 0, 0, 0], ["W", "8c", 0.25, 0.25, 0.25], ["O", "24h", 0, 0.2444, 0.2444]], "relaxed_in": "r²SCAN+U (U = 3 eV on W)", "starting_structure": "a calculated one from the Alexandria database"}, "values": {"unscreened_plasma_energy_of_free_electrons_eV": 4.6, "lowest_plasmon_eV": 2.24, "interband_onset_eV": null, "width_of_clear_window_above_plasmon_eV": 1.69, "reflectance_percent": {"450 nm": 3, "550 nm": 18, "633 nm": 80, "650 nm": 83}, "permittivity_at_633_nm": {"ε1": -1.8, "ε2": 0.41}, "dip_in_reflectance": {"wavelength_nm": 500, "reflectance_percent": 1}, "interband_ε2": {"0.5 eV": 16, "0.75 eV": 3.4, "1 eV": 1.4, "1.25 eV": 0.64, "1.5 eV": 0.33, "2 eV": 0.13, "3 eV": 0.2, "5 eV": 6.1}, "plasmonic_quality_−ε1/ε2_at_633_nm": 4.3, "colour_CIELAB": {"L*": 64, "a*": 49, "b*": 74, "C*": 89}, "sunlight_absorbed_by_an_opaque_piece_percent": 35, "daylight_through_a_10_nm_film_percent": 96, "absorption_of_a_small_sphere_in_water_um2_per_um3": {"400 to 700 nm": 21, "700 to 1350 nm": 37}, "mean_interband_ε2_from_800_to_2500_nm": 2.8}, "ground_state": {"method": "r²SCAN+U", "program": "dft", "energy_above_hull_meV_per_atom": 32, "magnetic_order": "ferromagnetic", "kind_of_order_is_decided_in_this_method": false}, "notes_on_the_results": {"notes": ["With the transitions between bands, the lowest plasmon lies at 2.24 eV, where the mean ε₁ rises through zero and ε₂, with the free electrons' part, is 0.33.", "Up to 8 eV, the mean ε₂ of the transitions between bands has local peaks of 0.25 at 2.8 eV and 6.7 at 5.4 eV. It is already over 1 at 0.3 eV, the lowest energy that is looked at, so no onset is given. But it falls under 1 higher up. Counting only energies below 5 eV, it stays there longest from 1.10 eV, and that stretch ends at 3.93 eV. It stays under 1 from the plasmon up to 3.93 eV, which is a clear window of 1.69 eV.", "Between 0.5 and 5 eV, a small sphere of it in water absorbs with its most prominent peak at 1.76 eV, where its cross-section for each volume is 331 μm² per μm³ and ε is −3.5 + 0.57i. The sphere's plasmon needs ε₁ near −3.5 and a small ε₂.", "The remaining notes are on the crystal's structure and ground state.", "The magnetic order is undecided, since the lowest states are too close to rank with confidence.", "The crystal comes out as a metal with its U, which suits insulators: a U favours moments, and an order of charges or orbitals that would open a gap can be missed."]}, "run_times": {"this_property": ["r²SCAN+U single point with independent-particle optics (17 atoms, 10×10×10 k-mesh, 175 bands, k·p interpolation between the k-points, spin-polarised): 66 s on 16 vCPUs (AMD EPYC)."]}}